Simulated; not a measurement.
{"property": "core-level binding energies and their shifts (XPS)", "surface": "amorphous SiO₂ with 4.1 OH per nm²", "species": "What this step leaves on the surface.", "step": "Later ligand exchange, on amorphous SiO₂ with 4.1 OH per nm²: first AlMe₂Cl monomer binds at O–H and loses Me as CH₄; and in this step the grafted group loses Me as CH₄ to another O–H", "equation": "O–H* + O–AlMeCl* → (O)₂AlCl* + CH₄", "notation": "A star marks what is bound to the surface. The atoms before a grafted atom count the surface's hydrogens that its ligands have taken, and it may be bonded to more. Me is methyl.", "molecules": ["AlMe₂Cl, chlorodimethylaluminium (DMAC)", "CH₄, methane"], "structure_from": "r²SCAN+rVV10 in our DFT code relaxed it, after a search with a learned potential. In that functional the step's energy is -0.27 eV, where a negative one is downhill. That doesn't show that the step occurs, and the product may have lower forms.", "series": ["Core levels after a step on several surfaces: first AlMe₂Cl monomer binds at X–H and loses Me as CH₄; and in this step the grafted group loses Me as CH₄ to another X–H, changing the surface", "Core levels after a step on amorphous SiO₂ with 4.1 OH per nm²: first a precursor of Al binds at O–H and loses Me as CH₄; and in this step the grafted group loses Me as CH₄ to another O–H, changing the rest of the precursor"], "slab": "The slab was cut from a glass that the learned potential PET-MAD-S 1.6 quenched from the melt, and that r²SCAN+rVV10 relaxed to zero stress. Its lower part is held, and the cut bonds there are capped with H or OH. That potential chose which silanols to condense, and annealed the top, and r²SCAN+rVV10 then chose among several forms. Here its cell has 60 O, 29 Si, 10 H, Al and Cl in all, on 1.45 nm², which makes 0.69 of the added species per nm². This is one patch of 1.5 nm² of one glass, whose sites differ from each other and from other patches'. It has strained small rings, and hollows about 5 Å deep. The clean face is metastable, as a rearranged form of a slab of 101 atoms lies about 1.6 eV lower in r²SCAN+rVV10.", "definition": "A binding energy is the energy that takes one electron out of that atom's core shell, with the other electrons relaxed and the nuclei held, as in the main line of an X-ray photoelectron spectrum (XPS). It counts from the clean face's vacuum level, with the substrate's own lines held where they are on the clean face, as spectra are aligned in practice. A measured spectrum counts from the sample's Fermi level, and so lies several eV lower, so it's the distances between the lines here, the substrate's included, that compare with one. A shift is this line less the other, so that a positive one is a higher binding energy. Its initial-state part is the change in the depth of the shell's Kohn–Sham level without a hole, and its final-state part is the rest, which is negative where the hole is better screened. Satellites, multiplets and vibrations are left out.", "method": "Plane-wave PAW DFT in VASP 6.6.1, in r²SCAN, HSE06 and PBEsol, all on that one structure, with a cutoff of 450 eV, real-space projectors, Gaussian smearing of 0.05 eV, the Γ point, and the Coulomb kernel cut off across the vacuum. The PAW files are O, Si_GW, H, Al_GW and Cl_GW. Each energy is the difference of two self-consistent total energies, with and without the hole (ΔSCF). The hole is spherical and has no spin, and the rest of the core is frozen. The runs have no spin. The electron leaves the slab. Our own classical correction turns the thin slab, with a hole in every cell, into a thick solid with one hole. It treats the hole as a charge in a layered dielectric (after Komsa and Pasquarello, Phys. Rev. Lett. 110, 095505, 2013), whose permittivity is the slab's own answer to a field in r²SCAN. With a hole the bands' fillings are held, with few or no empty bands, so VASP's warnings of too few bands and of their order are expected. The energy is minimised until a step gains under 3 meV, or for at most 16 steps (twice, if those still gain over 30), in PBEsol from the ground state's orbitals, and then in each other functional from the last one's. That aims at the state which grows out of the ground state, though where the hole pulls an empty level down, electrons can drift into it. Charges are Bader's, from critic2, and count the hole's own. They're only a rough guide to a shift, since a hole makes its atom's basin swell, and the border between two atoms of one element moves easily. So a species' gain of Bader electrons overstates what the hole draws from the slab, most of all where its atom is bonded to the surface. A bond here is a distance within about 0.4 Å of the sum of two covalent radii. For H that is 0.3 Å, so a line's fragment may be named without an H that bridges to the surface.", "scale": "The calculation gives only differences, so each functional is made to match one measured line of each element, which no shift depends on: Al 2p3/2 at 72.7 eV from the Fermi level in aluminium (as given by Preobrajenski et al., 2021), with HSE06 made to match r²SCAN on AlCl3 gas instead; Cl 2p3/2 at 207.39 eV in HCl gas (as given by Beach, 1985); O 1s at 539.9 eV in H2O gas (as given by Ozaki et al., 2016); Si 2p3/2 at 107.1 eV in SiH4 gas (our estimate from the 107.3 eV that Ozaki et al., 2016 give for Si 2p, which we take for the doublet's centre). ", "known_errors": "Our lab check was on OH, water and small molecules on oxides, half of them on TiO₂. r²SCAN missed 14 measured shifts between two lines of one element in one sample by 0.30 eV on average, or 11% of their mean size (HSE06 by 0.31 eV and PBEsol by 0.29 eV), and by 1.1 at most, and had the right sign in 14 of the 14 of 0.2 eV or more. It missed 4 distances between lines of unlike elements by 0.34 eV on average, or 0.16% (HSE06 by 0.26 eV and PBEsol by 0.53 eV), and by 0.5 at most. That met our own marks. It had no case like this one, with such a species on this sort of substrate, so these values' errors may be larger. The scale of Al is set in a metallic crystal, and carries over to other materials less well. On such scales r²SCAN's binding energies of gases were off from measurements by -0.1 to +0.1 eV for Sn, -1.2 to -0.3 eV for Ti, -1.1 to -0.3 eV for Cr, +0.3 to +0.4 eV for Fe and +0.2 to +0.9 eV for Co (at most 0.3%), and no other element was tested. A distance between such a line and another element's has that error too, and shifts between like compounds should be surer. On the molecules by which we chose the PAW files, r²SCAN's shifts differed on average from those of all-electron PySCF, whose whole core relaxes, by 0.15 eV for Al (6%; 6 molecules; 0.09 eV in the final-state part alone), 0.09 eV for Cl (3%; 7 molecules; 0.03 eV in the final-state part alone), 0.03 eV for O (2%; 8 molecules; 0.05 eV in the final-state part alone) and 0.18 eV for Si (7%; 6 molecules; 0.11 eV in the final-state part alone). In tests on a few insulators and semiconductors, a line moved by 0.03 eV on average and 0.16 at most with the holes twice as far apart, at the same coverage (21 holes, in PBEsol); by 0.03 eV on average and 0.10 at most with a thicker slab (9 holes, in PBEsol); by 0.01 eV on average and 0.08 at most with a finer k-mesh (15 holes, in PBEsol); by 0.03 eV on average and 0.13 at most with a cutoff of 600 eV and exact projectors (9 holes, in r²SCAN). Between our thin slabs of one compound, the distance of the substrate's own lines from each other varies by up to about 0.4 eV (0.7 in SrTiO₃). No shift of a surface species from a free molecule was checked against measurements, and such a one also has the error of the face's vacuum level. The lines are for this coverage, and include the field of the species in the other cells. In three PBEsol tests outside metals, a quarter of the coverage moved a line by 0.14 to 0.37 eV, or 14 to 27% of the species' change to the vacuum level. A line also depends on its structure: bonds 0.02 Å shorter moved one molecule's Hf 4f by 0.22 eV.", "substrate": {"about": "Its own lines are of a hole on one atom near the clean slab's middle, which is only 5 Å under its outermost atoms, moved by their initial-state shifts to the mean of that element's atoms there.", "binding_energy_eV": {"Si 2p3/2": {"r²SCAN": 108.86, "HSE06": 108.91, "PBEsol": 108.59}, "O 1s": {"r²SCAN": 538.2, "HSE06": 538.17, "PBEsol": 538.16}}, "standard_deviation_of_those_atoms'_levels_in_r²SCAN_eV": {"Si": 0.18, "O": 0.16}, "electronic_permittivity_in_the_slab's_middle_in_r²SCAN": 2.3, "change_of_the_vacuum_level_from_the_clean_face's_in_r²SCAN_eV": 0.41}, "lines": [{"line": "Al 2p3/2", "atom": "Al1", "which_is": "Al in AlCl, bonded to Cl, and to 3 O of the surface", "atoms_like_it_with_itself": 1, "bond_lengths_ang": {"Cl": [2.11], "surface O": [1.73, 1.75, 1.98]}, "height_over_the_clean_face's_outermost_heavy_atom_ang": -0.3, "binding_energy_eV": {"r²SCAN": 80.95, "HSE06": 80.94, "PBEsol": 80.71}, "shifts": [{"from": "free AlMe2Cl's Al bonded to 2 C and Cl", "eV": {"r²SCAN": 0.49, "HSE06": 0.5, "PBEsol": 0.34}, "initial-state_part_in_r²SCAN_eV": 1.08, "final-state_part_in_r²SCAN_eV": -0.59}], "in_r²SCAN": {"bader_charge_without_and_with_the_hole_e": [2.47, 2.85], "species'_gain_of_bader_electrons_with_the_hole": 0.39, "correction_for_the_hole's_images_already_included_eV": 2.35}}, {"line": "Cl 2p3/2", "atom": "Cl2", "which_is": "Cl in AlCl, bonded to Al", "atoms_like_it_with_itself": 1, "bond_lengths_ang": {"Al": [2.11]}, "height_over_the_clean_face's_outermost_heavy_atom_ang": 1.8, "binding_energy_eV": {"r²SCAN": 204.92, "HSE06": 204.93, "PBEsol": 204.94}, "shifts": [{"from": "free AlMe2Cl's Cl bonded to Al", "eV": {"r²SCAN": -0.43, "HSE06": -0.4, "PBEsol": -0.43}, "initial-state_part_in_r²SCAN_eV": 0.11, "final-state_part_in_r²SCAN_eV": -0.54}], "in_r²SCAN": {"bader_charge_without_and_with_the_hole_e": [-0.8, 0.05], "species'_gain_of_bader_electrons_with_the_hole": 0.14, "correction_for_the_hole's_images_already_included_eV": 2.51}}, {"line": "O 1s", "atom": "O3", "which_is": "surface O bonded to H and Si, and to Al of the species", "atoms_like_it_with_itself": 1, "bond_lengths_ang": {"H": [0.97], "Si": [1.72], "species Al": [1.98]}, "height_over_the_clean_face's_outermost_heavy_atom_ang": -0.5, "binding_energy_eV": {"r²SCAN": 540.41, "HSE06": 540.41, "PBEsol": 540.28}, "shifts": [{"from": "the substrate's own line", "eV": {"r²SCAN": 2.21, "HSE06": 2.24, "PBEsol": 2.12}, "initial-state_part_in_r²SCAN_eV": 1.82, "final-state_part_in_r²SCAN_eV": 0.39}], "in_r²SCAN": {"bader_charge_without_and_with_the_hole_e": [-1.5, -0.92], "correction_for_the_hole's_images_already_included_eV": 2.31}}, {"line": "O 1s", "atom": "O4", "which_is": "surface O bonded to Si, and to Al of the species", "atoms_like_it_with_itself": 2, "bond_lengths_ang": {"Si": [1.61], "species Al": [1.73]}, "height_over_the_clean_face's_outermost_heavy_atom_ang": -0.6, "binding_energy_eV": {"r²SCAN": 537.12, "HSE06": 537.09, "PBEsol": 537.13}, "shifts": [{"from": "the substrate's own line", "eV": {"r²SCAN": -1.09, "HSE06": -1.08, "PBEsol": -1.03}, "initial-state_part_in_r²SCAN_eV": -1.11, "final-state_part_in_r²SCAN_eV": 0.02}], "in_r²SCAN": {"bader_charge_without_and_with_the_hole_e": [-1.61, -0.88], "range_of_the_like_atoms'_initial-state_shifts_from_this_one_eV": [0.0, 0.18], "correction_for_the_hole's_images_already_included_eV": 2.29}}], "agreement_of_the_functionals": {"shifts_whose_sign_they_agree_on": 4, "shifts_whose_sign_they_disagree_on": 0, "their_mean_span": "0.09 eV, or 9% of the shifts' mean size"}, "clean_face's_top_atoms'_binding_energies_in_r²SCAN_eV": ["O bonded to H and Si, 0.0 Å deep: 537.80", "O bonded to H and Si, 0.4 Å deep: 538.92", "O bonded to 2 Si, 2.8 Å deep: 538.15"], "structure": {"about": "In Å, with z along the outward normal. The atoms with lines are numbered, and the rest of the species and the slab's nearest atoms follow.", "cell_ang": [[12.048, 0.0, 0.0], [-0.184, 12.041, 0.0], [0.0, 0.0, 22.0]], "atoms": ["Al1 0.00 0.00 0.00", "Cl2 -0.47 -0.24 2.05", "O3 0.46 -1.91 -0.20", "O4 1.17 1.23 -0.31", "H 0.36 -2.25 0.70", "Si 0.83 2.60 -1.07", "Si -0.35 -2.74 -1.47", "O -1.29 0.38 -1.12", "O 0.16 -1.73 -2.60", "O -1.88 -2.55 -1.08", "O 1.18 2.42 -2.68", "O -0.76 2.94 -1.01", "O 1.68 3.89 -0.51", "O 0.11 -4.26 -1.82", "Si -1.92 1.84 -1.37", "H -3.43 0.16 0.19", "Si 2.69 2.41 -3.26"]}, "run_times": ["the ground state of a slab in VASP, in PBEsol and then r²SCAN and then HSE06, with its answer to a field (101 atoms): 894 s on 16 vCPUs (Intel Xeon).", "a core hole of a slab in VASP, in PBEsol and then r²SCAN and then HSE06, 4 runs (101 atoms): 663 to 709 s each on 16 vCPUs (AMD EPYC, Intel Xeon)."]}